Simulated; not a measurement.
{"series": "Ions by the loss of Cl from IrClBrₙ, in the gas", "what_changes": "the number of Br ligands, n", "about": "These values are gathered from the members' own records, and the series may have further members that aren't given here. A pair of members is compared in the methods that have both. The methods disagree on it if two put it in opposite orders, each by more than any stated margin, and it's otherwise too close to tell if one is within that margin. Signs are counted likewise. A percentage is null where the mean size is within the margin. Agreement between methods doesn't show that they're right.", "quantities": [{"quantity": "the threshold at 0 K of dissociative attachment, with the electron on what is lost, in eV", "methods_and_checks": ["A threshold is the least energy that an electron has to bring for the parts at rest, with no barrier or resonance calculated, and a negative one means that the step gives out energy. Single points in PySCF, in a triple-zeta basis with diffuse functions (quadruple zeta for CCSD(T)), on ωB97X-D3(BJ) structures, with a shared spin–orbit shift and, unless the value is vertical, zero-point energy. A member may never have been made. Each ion has the lowest form that any start reached. Other isomers weren't searched for, and may lie lower. Thresholds of attachment aren't checked against measurements."], "members": [{"member": "e⁻ + IrCl → Ir + Cl⁻", "ωB97M-V": 0.02, "PBE0-D3(BJ)": -0.03, "r²SCAN-D4": 0.14, "B2GP-PLYP-D3(BJ)": -0.05, "CCSD(T)": -0.07}, {"member": "e⁻ + IrClBr → IrBr + Cl⁻", "ωB97M-V": 0.29, "PBE0-D3(BJ)": 0.46, "r²SCAN-D4": 0.59, "B2GP-PLYP-D3(BJ)": 0.35, "CCSD(T)": 0.39}, {"member": "e⁻ + IrClBr2 → IrBr2 + Cl⁻", "ωB97M-V": -1.17, "PBE0-D3(BJ)": -0.88, "r²SCAN-D4": -0.77, "B2GP-PLYP-D3(BJ)": -0.89, "CCSD(T)": -1.03}, {"member": "e⁻ + IrClBr3 → IrBr3 + Cl⁻", "note": "The methods disagree on the spin of IrClBr3: the quartet is lower in PBE0-D3(BJ) and r²SCAN-D4, by up to 0.16 eV. The relaxed IrClBr3 is taken as the doublet in every method.", "ωB97M-V": -1.37, "PBE0-D3(BJ)": -1.19, "r²SCAN-D4": -1.1, "B2GP-PLYP-D3(BJ)": -1.11, "CCSD(T)": -1.32}], "agreement": {"margin": 0.05, "all methods": {"on_each_member's_sign": {"agree": 3, "disagree": 1}, "on_each_pair's_order": {"agree": 6, "disagree": 0}}, "PBE0-D3(BJ) against ωB97M-V": {"on_each_member's_sign": {"agree": 3, "disagree": 0, "too_close_to_tell": 1}, "on_each_pair's_order": {"agree": 6, "disagree": 0}, "mean_difference": 0.148, "mean_absolute_difference_as_percent_of_the_mean_size": 24.2, "mean_absolute_difference_in_changes_between_members_as_percent_of_their_mean_size": 16.7}, "r²SCAN-D4 against ωB97M-V": {"on_each_member's_sign": {"agree": 3, "disagree": 0, "too_close_to_tell": 1}, "on_each_pair's_order": {"agree": 6, "disagree": 0}, "mean_difference": 0.272, "mean_absolute_difference_as_percent_of_the_mean_size": 38.2, "mean_absolute_difference_in_changes_between_members_as_percent_of_their_mean_size": 14.1}, "B2GP-PLYP-D3(BJ) against ωB97M-V": {"on_each_member's_sign": {"agree": 3, "disagree": 0, "too_close_to_tell": 1}, "on_each_pair's_order": {"agree": 6, "disagree": 0}, "mean_difference": 0.132, "mean_absolute_difference_as_percent_of_the_mean_size": 23.5, "mean_absolute_difference_in_changes_between_members_as_percent_of_their_mean_size": 20.3}, "CCSD(T) against ωB97M-V": {"on_each_member's_sign": {"agree": 3, "disagree": 0, "too_close_to_tell": 1}, "on_each_pair's_order": {"agree": 6, "disagree": 0}, "mean_difference": 0.05, "mean_absolute_difference_as_percent_of_the_mean_size": 13.3, "mean_absolute_difference_in_changes_between_members_as_percent_of_their_mean_size": 12.0}}}, {"quantity": "the threshold at 0 K of dissociative ionisation, in eV", "methods_and_checks": ["A threshold is the least energy that an electron has to bring for the parts at rest, with no barrier or resonance calculated, and a negative one means that the step gives out energy. Single points in PySCF, in a triple-zeta basis with diffuse functions (quadruple zeta for CCSD(T)), on ωB97X-D3(BJ) structures, with a shared spin–orbit shift and, unless the value is vertical, zero-point energy. A member may never have been made. Each ion has the lowest form that any start reached. Other isomers weren't searched for, and may lie lower. The check that follows covers only the members that are marked as within it. On 16 measured thresholds of dissociative ionisation (of halomethanes, three hydrides and three carbonyls), ωB97M-V is off by a mean of 0.25 eV (2.1%), which passes the limit of 3% that was set beforehand, as do its trends."], "members": [{"member": "e⁻ + IrCl → Ir⁺ + Cl + 2 e⁻", "note": "The methods disagree on the spin of Ir⁺: the triplet is lower in ωB97M-V, by up to 0.13 eV. The relaxed Ir⁺ is taken as the quintet in every method.", "ωB97M-V": 12.47, "PBE0-D3(BJ)": 12.35, "r²SCAN-D4": 12.55, "B2GP-PLYP-D3(BJ)": 12.27, "CCSD(T)": 12.12}, {"member": "e⁻ + IrClBr → IrBr⁺ + Cl + 2 e⁻", "ωB97M-V": 12.77, "PBE0-D3(BJ)": 12.78, "r²SCAN-D4": 12.95, "B2GP-PLYP-D3(BJ)": 12.71, "CCSD(T)": 12.72}, {"member": "e⁻ + IrClBr2 → IrBr2⁺ + Cl + 2 e⁻", "note": "The triplet of IrBr2⁺ lies too close to its quintet to be sure of its spin.", "ωB97M-V": 12.17, "PBE0-D3(BJ)": 12.08, "r²SCAN-D4": 12.18, "B2GP-PLYP-D3(BJ)": 12.12, "CCSD(T)": 12.15}, {"member": "e⁻ + IrClBr3 → IrBr3⁺ + Cl + 2 e⁻", "note": "The methods disagree on the spin of IrClBr3: the quartet is lower in PBE0-D3(BJ) and r²SCAN-D4, by up to 0.16 eV. The relaxed IrClBr3 is taken as the doublet in every method. The methods disagree on the spin of IrBr3⁺: the doublet is lower in B2GP-PLYP-D3(BJ), by up to 0.03 eV. The relaxed IrBr3⁺ is taken as the quartet in every method.", "ωB97M-V": 11.49, "PBE0-D3(BJ)": 11.33, "r²SCAN-D4": 11.27, "B2GP-PLYP-D3(BJ)": 11.3, "CCSD(T)": 11.34}], "agreement": {"margin": 0.05, "all methods": {"on_each_member's_sign": {"agree": 4, "disagree": 0}, "on_each_pair's_order": {"agree": 5, "disagree": 0, "too_close_to_tell": 1}}, "PBE0-D3(BJ) against ωB97M-V": {"on_each_member's_sign": {"agree": 4, "disagree": 0}, "on_each_pair's_order": {"agree": 6, "disagree": 0}, "mean_difference": -0.09, "mean_absolute_difference_as_percent_of_the_mean_size": 0.8, "mean_absolute_difference_in_changes_between_members_as_percent_of_their_mean_size": 13.0}, "r²SCAN-D4 against ωB97M-V": {"on_each_member's_sign": {"agree": 4, "disagree": 0}, "on_each_pair's_order": {"agree": 6, "disagree": 0}, "mean_difference": 0.0125, "mean_absolute_difference_as_percent_of_the_mean_size": 1.0, "mean_absolute_difference_in_changes_between_members_as_percent_of_their_mean_size": 30.7}, "B2GP-PLYP-D3(BJ) against ωB97M-V": {"on_each_member's_sign": {"agree": 4, "disagree": 0}, "on_each_pair's_order": {"agree": 6, "disagree": 0}, "mean_difference": -0.125, "mean_absolute_difference_as_percent_of_the_mean_size": 1.0, "mean_absolute_difference_in_changes_between_members_as_percent_of_their_mean_size": 14.0}, "CCSD(T) against ωB97M-V": {"on_each_member's_sign": {"agree": 4, "disagree": 0}, "on_each_pair's_order": {"agree": 5, "disagree": 0, "too_close_to_tell": 1}, "mean_difference": -0.143, "mean_absolute_difference_as_percent_of_the_mean_size": 1.2, "mean_absolute_difference_in_changes_between_members_as_percent_of_their_mean_size": 26.3}}}, {"quantity": "the threshold at 0 K of dissociative attachment, with the electron on what remains, in eV", "methods_and_checks": ["A threshold is the least energy that an electron has to bring for the parts at rest, with no barrier or resonance calculated, and a negative one means that the step gives out energy. Single points in PySCF, in a triple-zeta basis with diffuse functions (quadruple zeta for CCSD(T)), on ωB97X-D3(BJ) structures, with a shared spin–orbit shift and, unless the value is vertical, zero-point energy. A member may never have been made. Each ion has the lowest form that any start reached. Other isomers weren't searched for, and may lie lower. Thresholds of attachment aren't checked against measurements."], "members": [{"member": "e⁻ + IrCl → Ir⁻ + Cl", "note": "ωB97M-V is 0.41 eV from CCSD(T) for this value, so the main value is unsure. The spin–orbit shift, which is only rough for a transition metal's ions, is 0.20 eV for this value.", "ωB97M-V": 2.21, "PBE0-D3(BJ)": 2.08, "r²SCAN-D4": 2.12, "B2GP-PLYP-D3(BJ)": 1.96, "CCSD(T)": 1.8}, {"member": "e⁻ + IrClBr → IrBr⁻ + Cl", "note": "The doublet of IrBr⁻ lies too close to its quartet to be sure of its spin.", "ωB97M-V": 2.04, "PBE0-D3(BJ)": 2.07, "r²SCAN-D4": 2.14, "B2GP-PLYP-D3(BJ)": 1.92, "CCSD(T)": 1.86}, {"member": "e⁻ + IrClBr2 → IrBr2⁻ + Cl", "ωB97M-V": -0.76, "PBE0-D3(BJ)": -0.4, "r²SCAN-D4": -0.16, "B2GP-PLYP-D3(BJ)": -0.54, "CCSD(T)": -0.68}, {"member": "e⁻ + IrClBr3 → IrBr3⁻ + Cl", "note": "The methods disagree on the spin of IrClBr3: the quartet is lower in PBE0-D3(BJ) and r²SCAN-D4, by up to 0.16 eV. The relaxed IrClBr3 is taken as the doublet in every method. The quartet of IrBr3⁻ lies too close to its doublet to be sure of its spin.", "ωB97M-V": -1.35, "PBE0-D3(BJ)": -0.93, "r²SCAN-D4": -0.61, "B2GP-PLYP-D3(BJ)": -0.9, "CCSD(T)": -1.24}], "agreement": {"margin": 0.05, "all methods": {"on_each_member's_sign": {"agree": 4, "disagree": 0}, "on_each_pair's_order": {"agree": 5, "disagree": 1}}, "PBE0-D3(BJ) against ωB97M-V": {"on_each_member's_sign": {"agree": 4, "disagree": 0}, "on_each_pair's_order": {"agree": 5, "disagree": 0, "too_close_to_tell": 1}, "mean_difference": 0.17, "mean_absolute_difference_as_percent_of_the_mean_size": 14.8, "mean_absolute_difference_in_changes_between_members_as_percent_of_their_mean_size": 14.7}, "r²SCAN-D4 against ωB97M-V": {"on_each_member's_sign": {"agree": 4, "disagree": 0}, "on_each_pair's_order": {"agree": 5, "disagree": 0, "too_close_to_tell": 1}, "mean_difference": 0.338, "mean_absolute_difference_as_percent_of_the_mean_size": 24.1, "mean_absolute_difference_in_changes_between_members_as_percent_of_their_mean_size": 22.2}, "B2GP-PLYP-D3(BJ) against ωB97M-V": {"on_each_member's_sign": {"agree": 4, "disagree": 0}, "on_each_pair's_order": {"agree": 5, "disagree": 0, "too_close_to_tell": 1}, "mean_difference": 0.075, "mean_absolute_difference_as_percent_of_the_mean_size": 16.4, "mean_absolute_difference_in_changes_between_members_as_percent_of_their_mean_size": 18.1}, "CCSD(T) against ωB97M-V": {"on_each_member's_sign": {"agree": 4, "disagree": 0}, "on_each_pair's_order": {"agree": 5, "disagree": 1}, "mean_difference": -0.1, "mean_absolute_difference_as_percent_of_the_mean_size": 12.3, "mean_absolute_difference_in_changes_between_members_as_percent_of_their_mean_size": 13.5}}}]}